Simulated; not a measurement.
{"formula": "Tl2CeU2S6", "space_group": "C2/m", "property": "orbital make-up of the electronic states", "method": {"name": "r²SCAN+rVV10, with Löwdin's projections of the states", "program": "our DFT code", "known_error": "In our tests on 61 crystals, our DFT code and VASP agreed within 0.05 eV on a centre and 1 point on a share nine times in ten, but another choice of orbitals often changes a share by 10 to 60% of itself, and typically moves a centre by 0.1 eV, or by 0.3 for an early metal's d and 0.7 for a metal's p."}, "notes": ["Our DFT code projects the states on free atoms' orbitals, made orthogonal by Löwdin's method, and our own script averages over energy, so counts and shares are approximate.", "A shell's centre is the mean energy of the middle 80% of its filled states, over all its element's atoms, and its marks are the means around their 10% and 90% points. Its count includes its share of the bonds, so a formally empty shell has one too.", "In reality the 5f states of U are much changed by spin–orbit coupling and by correlation, which are left out, so their figures are only a rough guide.", "Densities of states are of both spins, and are converged to about 5%, except beside narrow peaks and in dips. Those at the Fermi level are averaged over about 0.1 eV, so beside a steep edge they take in its tail.", "The rest of the states lies in shells that aren't named, such as most elements' outer s, or in no orbital, as between the atoms. Most metals' empty p shells aren't projected on, so their neighbours' counts and shares take in part of that weight.", "The d shells of Ce and U are wide enough to take in part of the neighbours' states, so their weight in the filled states and at the Fermi level can be too high.", "These states are calculated without spin–orbit coupling, which would split Ce 4f and Tl 6p.", "The remaining notes are on the crystal's structure and ground state.", "r²SCAN leaves the 4f electron of trivalent Ce at the Fermi level, which can make an insulator a metal. A partly filled 4f shell has several states in r²SCAN, and a calculation can end in one that is up to 0.1 eV per atom above the lowest.", "A partly filled 5f shell has several states in r²SCAN, and a calculation can end in one that is up to 0.1 eV per atom above the lowest, with another gap and another ranking of the magnetic orders.", "The ground state's moments on uranium are the spins alone, without the orbital moments that spin–orbit coupling brings. The real moments on uranium, and their order, may be quite different, or they may vanish.", "r²SCAN puts the filled 5f levels of uranium too high and the empty ones too low, which can close a gap, and then makes its magnetic order unreliable.", "r²SCAN+rVV10 can give a metal moments that are too large, or that the real one lacks, and can choose the wrong order."], "caution": "The crystal's structure or ground state is in some doubt; see the notes after the results.", "structure": {"cell": {"a": 7.061, "b": 12.429, "c": 7.724, "beta": 107.51}, "sites": [["Tl", "4g", 0, 0.1652, 0], ["Ce", "2c", 0, 0, 0.5], ["U", "4h", 0, 0.3344, 0.5], ["S", "4i", 0.2764, 0, 0.2996], ["S", "8j", 0.2361, 0.1726, 0.6993]], "relaxed_in": "r²SCAN+rVV10", "starting_structure": "a calculated one from the Alexandria database"}, "values": {"filled_shells": {"Tl 6s": {"electrons_per_atom": 1.9, "centre_eV": -5.44, "lower_mark_eV": -6.8, "upper_mark_eV": -2.3}, "Tl 6p": {"electrons_per_atom": 0.8, "centre_eV": null, "lower_mark_eV": null, "upper_mark_eV": -2.8}, "Ce 5d": {"electrons_per_atom": 1.7, "centre_eV": null, "lower_mark_eV": null, "upper_mark_eV": -2.3}, "Ce 4f": {"electrons_per_atom": 1.2, "centre_eV": -0.6, "lower_mark_eV": -2.9, "upper_mark_eV": -0.2}, "U 6d": {"electrons_per_atom": 2.2, "centre_eV": null, "lower_mark_eV": null, "upper_mark_eV": -2.8}, "U 5f": {"electrons_per_atom": 3.0, "centre_eV": -0.91, "lower_mark_eV": -3.1, "upper_mark_eV": -0.2}, "S 3p": {"electrons_per_atom": 4.5, "centre_eV": -3.5, "lower_mark_eV": -4.8, "upper_mark_eV": -2.5}}, "states_at_the_fermi_level_per_eV_per_atom": 0.29, "mean_states_per_eV_per_atom_in_ranges_from_the_fermi_level": {"−1.5 to 0 eV": 0.36, "−0.3 to 0 eV": 0.4, "0 to 0.3 eV": 0.3, "0 to 1.5 eV": 1.22}, "shares_at_the_fermi_level_percent": {"U 5f": 73, "S 3p": 8, "Ce 4f": 7, "Ce 5d": 5, "U 6d": 4, "Tl 6p": 1, "the rest": 2}, "states_at_the_fermi_level_per_eV_per_atom_of_its_element": {"Tl 6s": 0.002, "Tl 6p": 0.023, "Ce 5d": 0.15, "Ce 4f": 0.23, "U 6d": 0.066, "U 5f": 1.14, "S 3p": 0.04}}, "ground_state": {"method": "r²SCAN+rVV10", "program": "our DFT code", "energy_above_hull_meV_per_atom": 80, "magnetic_order": "ferromagnetic", "kind_of_order_is_decided_in_this_method": false}, "notes_on_the_results": {"notes": ["Part of Tl 6p lies far down, among the s bands, which pull its lower mark down to −13.1 eV, and can pull its centre too, which comes out at −5.16 eV, so neither is given as a value.", "Part of Ce 5d lies far down, among the s bands, which pull its lower mark down to −12.6 eV, and can pull its centre too, which comes out at −4.64 eV, so neither is given as a value.", "Part of U 6d lies far down, among the s bands, which pull its lower mark down to −13.3 eV, and can pull its centre too, which comes out at −5.29 eV, so neither is given as a value.", "Energies are from the Fermi level, and states are counted down to −12 eV, or −17 for Tl 6s, Tl 6p, Ce 5d, U 6d and S 3p. A shell may have gaps between its marks, so its centre is a mean and needn't be a level. Weight in a distant band can pull a mark far out, and the centre too.", "Within 1.5 eV of the Fermi level the density of states, per eV and atom and averaged over about 0.1 eV, is highest (3.21) at +1.45 eV. Unaveraged, it is under 0.002, as in a gap or a very light band, from about −1.73 to −0.78 eV.", "The remaining notes are on the crystal's structure and ground state.", "The magnetic order is undecided, since the lowest states are too close to rank with confidence.", "Spin–orbit coupling takes the ground state's density of states at the Fermi level from 0.29 to 0.36 per eV per atom."]}, "run_times": {"this_property": ["Our DFT code, r²SCAN+rVV10 single point with density of states (11 atoms, 180 k-points, 1,089-point k-mesh for the density of states, spin-polarised): 7.3 min on 16 vCPUs (Intel Xeon)."]}}